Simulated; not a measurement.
{"formula": "Zr2Cu5Zn12", "space_group": "R-3m", "property": "Bader charges", "method": {"name": "r²SCAN, with Bader's analysis of the density", "program": "our DFT code", "known_error": "In our tests on over 100 crystals, our DFT code's and VASP's mean charges of an element differed by 0.01 e in the median, and by about 0.3 e at most, in perchlorates, where our DFT code's match a calculation with all the electrons."}, "notes": ["Sites are numbered by element in the order of the structure's list, and are given only where an element's atoms differ by 0.05 e or more.", "A Bader charge is not an oxidation state: in a salt it's usually smaller, and in an alloy it also counts how the atoms share the space.", "Our own script averages the atoms' charges, and gives any maximum of the density on a bond between two like atoms of a non-metal or metalloid to those atoms.", "Electrons between the atoms, as in an electride, count as an atom's unless the density has a maximum there."], "values": {"mean_charges_e": {"Zr": 1.5, "Cu": -0.28, "Zn": -0.13}, "charges_of_unlike_sites_e": {"Cu1": -0.2, "Cu2": -0.33}, "mean_basin_volumes_Å3": {"Zr": 16.3, "Cu": 13.0, "Zn": 14.1}}, "structure": {"cell": {"a": 8.561, "c": 12.624}, "sites": [["Zr", "6c", 0, 0, 0.3321], ["Cu", "6c", 0, 0, 0.1018], ["Cu", "9d", 0.5, 0, 0.5], ["Zn", "18f", 0.2943, 0, 0], ["Zn", "18h", 0.1662, 0.8338, 0.4839]], "relaxed_in": "r²SCAN", "starting_structure": "a calculated one from the Alexandria database"}, "ground_state": {"method": "r²SCAN", "program": "our DFT code", "energy_above_hull_meV_per_atom": 13, "magnetic_order": "none"}, "run_times": {"this_property": ["Our DFT code, r²SCAN single point with Bader charges (19 atoms, 400 k-points): 23 s on 16 vCPUs (AMD EPYC)."]}}